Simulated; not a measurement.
{"formula": "YAu2Al2", "space_group": "P4/nmm", "property": "optical response and colour of a metal", "method": {"name": "r²SCAN", "program": "dft", "known_error": "In our tests on 21 metals, its reflectance near 633 nm missed the measured one by 4 percentage points in the median, but by 19 to 28 in copper, TiN and AuAl₂, and in an earlier test by 38 in VN."}, "notes": ["The spectrum is that of independent particles, without local fields or spin–orbit coupling. The free electrons' damping isn't calculated, but taken as 0.1 eV. The transitions between bands are smeared by 0.1 eV, and their lifetimes, which would smooth peaks and dips, are left out.", "A reflectance is a flat surface's at normal incidence, and the colour is that of its mirror reflection in daylight. They and ε are means over polarisations. The film is free-standing and has that mean ε, and the sunlight is AM1.5G. The sphere is far smaller than the wavelength, and a value for a range is a mean over photon energy. The dip is the lowest clear local minimum from 390 to 750 nm, and its place is only rough.", "r²SCAN puts the filled d bands of Au too high, so any transitions from them begin too low, in a true metal by some tenths of an eV.", "The lowest plasmon is taken as the first energy at which ε₁ rises through zero with an ε₂ under 2, or under 5 if that zero is sharp. The strongest peak of energy loss can lie far higher. Over 8 eV ε₁ often grazes zero, so the plasmon can be many eV wide, and another zero could have counted. Its energy hasn't been tested against measurement."], "values": {"unscreened_plasma_energy_of_free_electrons_eV": 5.56, "least_unscreened_plasma_energy_over_polarisations_eV": 4.71, "polarisation_of_plasmon_and_onset": "across c", "lowest_plasmon_eV": 12.07, "interband_onset_eV": null, "reflectance_percent": {"450 nm": 45, "550 nm": 46, "633 nm": 57, "650 nm": 59}, "permittivity_at_633_nm": {"ε1": -5.5, "ε2": 11}, "dip_in_reflectance": {"wavelength_nm": 410, "reflectance_percent": 39}, "interband_ε2": {"0.5 eV": 53, "0.75 eV": 31, "1 eV": 26, "1.25 eV": 23, "1.5 eV": 19, "2 eV": 11, "3 eV": 9.3, "5 eV": 7.2}, "plasmonic_quality_−ε1/ε2_at_633_nm": 0.49, "colour_CIELAB": {"L*": 75, "a*": 7, "b*": 4, "C*": 8}, "sunlight_absorbed_by_an_opaque_piece_percent": 37, "daylight_through_a_10_nm_film_percent": 38, "width_of_hyperbolic_range_eV": 0.0, "absorption_of_a_small_sphere_in_water_um2_per_um3": {"400 to 700 nm": 23, "700 to 1350 nm": 5.6}, "mean_interband_ε2_from_800_to_2500_nm": 28}, "structure": {"origin_choice": 2, "cell": {"a": 4.31, "c": 10.477}, "sites": [["Y", "2c", 0.25, 0.25, 0.249], ["Au", "2a", 0.75, 0.25, 0], ["Au", "2c", 0.25, 0.25, 0.6335], ["Al", "2b", 0.75, 0.25, 0.5], ["Al", "2c", 0.25, 0.25, 0.8681]], "relaxed_in": "r²SCAN", "starting_structure": "a calculated one from the Alexandria database"}, "ground_state": {"method": "r²SCAN", "program": "dft", "energy_above_hull_meV_per_atom": 0, "magnetic_order": "none"}, "notes_on_the_results": {"notes": ["The free electrons' plasma energy is 5.56 eV (5.9 across c and 4.7 along c). The plasmon is given for light polarised across c, where the crystal conducts best. That polarisation's ε₁ first rises through zero at 2.89 eV, but with an ε₂ of 8.1 that is too damped to count as a plasmon. The lowest zero that is sharp, or has little loss, is the plasmon at 12.07 eV.", "Up to 8 eV, the mean ε₂ of the transitions between bands has a local peak of 11 at 3.6 eV. For light polarised across c, the ε₂ of the transitions between bands is already over 1 at 0.3 eV, the lowest energy that is looked at, so no onset is given. A clear window, in which it stays under 1 just above the plasmon, is looked for only where the plasmon lies under 5 eV.", "At 633 nm, by axis, ε is −4.1 + 12i across c and −8.2 + 9.7i along c. Depending on the polarisation, it reflects 54% across c and 64% along c, a contrast of 11 points by the unrounded values.", "Between 0.5 and 5 eV, a small sphere of it in water absorbs with its most prominent peak at 2.21 eV, where its cross-section for each volume is 24 μm² per μm³ and ε is −2.7 + 7.5i for the polarisation that absorbs most. By 5 eV that cross-section has risen further, to 73. The sphere's plasmon needs ε₁ near −3.5 and a small ε₂.", "From 2.35 eV to 2.89 eV, ε₁ is negative for one polarisation and positive for another, and that is the widest of several such stretches. But to count as hyperbolic it has to be larger in size than ε₂ in both, and no such range is 0.05 eV wide. Within that stretch it comes nearest at 2.52 eV, where ε is −2.1 + 14i across c and 1.6 + 10i along c."]}, "run_times": {"this_property": ["r²SCAN single point with independent-particle optics (10 atoms, 294 k-points, 147-point k-mesh for the optics, 125 bands, k·p interpolation between the k-points): 52 s on 4 vCPUs (AMD EPYC)."]}}